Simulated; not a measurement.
{"formula": "Y4Ag", "space_group": "I4/mmm", "property": "magnetic moments under pressure", "method": {"name": "r²SCAN, from cells of slightly less and more volume with the shape and atoms relaxed, at 0 K", "program": "dft", "known_error": "In our tests of r²SCAN on three strongly magnetic metals, the net moment's fall with pressure was within 12% of the measured one in two of them, but three times too small in YFe₂, and in 29 crystals whose d ln m/d ln V was 1 or more, another meta-GGA found no magnetic order in half, and typically differed by a factor of two in the rest."}, "caution": "The crystal's structure or ground state is in some doubt; see the notes after the results.", "structure": {"cell": {"a": 3.618, "c": 22.68}, "sites": [["Y", "4e", 0, 0, 0.194], ["Y", "4e", 0, 0, 0.4195], ["Ag", "2a", 0, 0, 0]], "relaxed_in": "r²SCAN", "starting_structure": "a calculated one from the Alexandria database"}, "values": {"log_moment_slope_with_log_volume": 0.05, "hydrostatic_bulk_modulus_GPa": 46.0}, "ground_state": {"method": "r²SCAN", "program": "dft", "energy_above_hull_meV_per_atom": 42, "magnetic_order": "antiferromagnetic"}, "notes_on_the_results": {"notes": ["With 2% less and more volume (steps of 0.02 in ln V), and the shape and atoms relaxed, in the same magnetic order, the pressure changes by +0.95 and −0.89 GPa, which is a bulk modulus of 46.0 GPa. Each 1% of volume changes a by 0.31% and c by 0.38%.", "The integral of the spin density's size, which is 0.52 μB per atom, changes by −0.15% when squeezed and by +0.06% when stretched, so d ln m/d ln V is 0.05.", "The remaining notes are on the crystal's structure and ground state.", "DFT often gives a metal weak moments that the real one lacks, so this one's may not be real."]}, "run_times": {"this_property": ["r²SCAN relaxation in a fixed cell, 7 runs (10 atoms, 360 k-points, spin-polarised): from 56 s (2 steps) to 4.2 min (3 steps) on 16 vCPUs, summing to 16 min."]}}